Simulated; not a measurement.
{"formula": "Al5C3N", "space_group": "P6_3mc", "property": "band gap under pressure", "method": {"name": "r²SCAN, from cells of slightly less and more volume with the shape and atoms relaxed, at 0 K", "program": "dft", "known_error": "In our tests of r²SCAN on nine mostly stiff crystals without moments, the gap's dE/d ln V was on average 1.0 eV from the measured one and its dE/dP 7 meV per GPa, though a soft crystal's error per GPa can be many times that."}, "notes": ["The remaining notes are on the crystal's structure and ground state.", "A real form can lie above another if it is made at high pressure or temperature. DFT can also misrank two forms, as r²SCAN puts rutile above anatase, and hcp Co above bcc.", "The gap in r²SCAN is typically 20 to 30% too narrow, by our tests."], "caution": "The crystal's structure or ground state is in some doubt; see the notes after the results.", "structure": {"cell": {"a": 3.289, "c": 21.682}, "sites": [["Al", "2a", 0, 0, 0], ["Al", "2a", 0, 0, 0.1883], ["Al", "2b", "1/3", "2/3", 0.0846], ["Al", "2b", "1/3", "2/3", 0.3028], ["Al", "2b", "1/3", "2/3", 0.8946], ["C", "2a", 0, 0, 0.0985], ["C", "2a", 0, 0, 0.3455], ["C", "2b", "1/3", "2/3", 0.9817], ["N", "2b", "1/3", "2/3", 0.218]], "relaxed_in": "r²SCAN", "starting_structure": "a measured one from the Crystallography Open Database"}, "values": {"gap_slope_with_pressure_meV_per_GPa": -8.1, "gap_slope_with_log_volume_eV": 1.43, "least_direct_gap_slope_with_log_volume_eV": 1.29, "hydrostatic_bulk_modulus_GPa": 176}, "ground_state": {"method": "r²SCAN", "program": "dft", "energy_above_hull_meV_per_atom": 54, "band_gap_eV": 1.15, "magnetic_order": "none"}, "notes_on_the_results": {"notes": ["With 2% less and more volume (steps of 0.02 in ln V), and the shape and atoms relaxed, the pressure changes by +3.66 and −3.39 GPa, which is a bulk modulus of 176 GPa. Each 1% of volume changes a by 0.33% and c by 0.34%.", "The r²SCAN gap changes by −29 meV when squeezed and by +28 meV when stretched, so dE/d ln V is 1.43 eV and dE/dP is −8.1 meV per GPa.", "The least direct gap changes by −27 meV when squeezed and by +25 meV when stretched, so its dE/d ln V is 1.29 eV and its dE/dP is −7.3 meV per GPa.", "The remaining notes are on the crystal's structure and ground state.", "Another structure of this formula, one from the Materials Project in space group P6_3/mmc, lies 8 meV per atom below the crystal."]}, "run_times": {"this_property": ["r²SCAN relaxation in a fixed cell, 5 runs (18 atoms, 242 k-points): from 12 s (6 steps) to 21 s (5 steps) on 16 vCPUs, summing to 77 s.", "r²SCAN single point with band energies, 3 runs (18 atoms, 98 k-points, bands at 31 k-points): 8 to 11 s each on 4 vCPUs (AMD EPYC), summing to 27 s.", "Together these used 22 vCPU-minutes."]}}